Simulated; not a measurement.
{"formula": "CdZnTe2", "space_group": "P-4m2", "property": "Raman spectrum", "method": {"name": "harmonic modes at Γ, from force constants by displacements in r²SCAN+rVV10, and Born charges and Raman tensors by perturbation theory in r²SCAN, with Placzek's formula for a powder's areas at 532 nm and 300 K, off resonance", "program": "The DFT code, with our own scripts for the modes, their symmetries and their areas", "known_error": "In our tests on 40 insulators, half of 110 measured Raman lines were met within 1.4%, and nine in ten within 7%; the line of largest area was the one that is measured strongest in 8 of 10 crystals (whose spectra we took from memory), and no efficiency was set against a measured one."}, "notes": ["Strongest means of largest area. Widths aren't calculated, and a narrow line may stand taller.", "The values leave out spin–orbit coupling.", "The remaining notes are on the crystal's structure and ground state.", "The gap in r²SCAN+rVV10 is typically 20 to 30% too narrow, by our tests.", "With spin–orbit coupling a gap in r²SCAN+rVV10 is usually too narrow, so it needn't be nearer the real one than the gap without."], "caution": "Some of these results are doubtful; see the notes after them.", "structure": {"cell": {"a": 4.436, "c": 6.346}, "sites": [["Cd", "1a", 0, 0, 0], ["Zn", "1c", 0.5, 0.5, 0.5], ["Te", "2g", 0, 0.5, 0.2705]], "relaxed_in": "r²SCAN+rVV10", "starting_structure": "an ordered model of a disordered alloy, made by putting other elements into a structure from the Materials Project or the Crystallography Open Database and relaxing it with the learned potential PET-OMat"}, "values": {"lines_allowed_by_symmetry": 6, "strongest_line_cm-1": 138, "strongest_line_percent_of_area": 66, "strongest_line_efficiency_1e-9_per_cm_per_sr": 120, "total_efficiency_1e-9_per_cm_per_sr": 180, "lines": [{"frequency_cm-1": 42, "symmetry": "E", "area_percent_of_strongest": null, "kinetic_energy_and_motion": "Te 46%, Cd 30%, Zn 24%"}, {"frequency_cm-1": 138, "symmetry": "A1", "area_percent_of_strongest": 100, "kinetic_energy_and_motion": "Te 100%"}, {"frequency_cm-1": 145, "symmetry": "B2", "area_percent_of_strongest": 6, "kinetic_energy_and_motion": "Cd 74%, Te 21%; stretches Cd–Te"}, {"frequency_cm-1": 149, "symmetry": "E", "area_percent_of_strongest": 6, "kinetic_energy_and_motion": "Te 55%, Cd 44%; stretches Cd–Te"}, {"frequency_cm-1": 170, "symmetry": "E", "area_percent_of_strongest": 29, "kinetic_energy_and_motion": "Zn 60%, Te 40%; stretches Zn–Te"}, {"frequency_cm-1": 172, "symmetry": "B2", "area_percent_of_strongest": 10, "kinetic_energy_and_motion": "Zn 80%, Te 20%; stretches Zn–Te"}], "optical_modes_by_where_symmetry_allows_them": {"Raman": "A1", "Raman and infrared": "2B2 + 3E"}, "mean_electronic_permittivity": 7.69}, "ground_state": {"method": "r²SCAN+rVV10", "program": "dft", "energy_above_hull_meV_per_atom": 12, "magnetic_order": "none"}, "notes_on_the_results": {"notes": ["Its lines under 50 cm⁻¹ aren't counted among the strongest, in the shares or in the efficiencies. They lie close to the laser's own line, and their areas go nearly as the inverse square of an unsure frequency. As calculated, and in percent of the strongest line above 50 cm⁻¹, the area is 724 at 42 cm⁻¹.", "With a least direct gap of only 1.38 eV in r²SCAN+rVV10, the Raman strengths are rough, and in our test a gap of 1.2 eV gave ZnO the wrong strongest line. They grow fast as a gap narrows, so any error in the gap shows in them, and a laser of 2.33 eV that is near the real gap, or above it, gives other strengths, by resonance.", "Polar modes are given at their transverse frequencies, with only the Raman area that is scattered within about 15 cm⁻¹ of those. Their longitudinal and oblique waves scatter at other frequencies, up to 191 cm⁻¹, and are left out of the lines, the total and the shares.", "A separate calculation of its harmonic spectrum, by frozen waves, found no imaginary mode at its own wavevectors.", "The remaining notes are on the crystal's structure and ground state.", "Another structure of this formula, one from the Materials Project in space group I-42d, lies 8 meV per atom below the crystal."]}, "run_times": {"this_property": ["r²SCAN+rVV10 finite-difference Γ-point phonons with their ground state (4 atoms, 245 k-points): 26 s on 16 vCPUs (AMD EPYC).", "r²SCAN DFPT permittivity and Born charges with their ground state (4 atoms, 245 k-points, 700-point k-mesh for the density and further k-points of its own for the field's response): 1.7 min on 4 vCPUs (Intel Xeon Platinum 8375C).", "r²SCAN DFPT Raman tensors and χ⁽²⁾ with their ground state (4 atoms, 100 k-points, 1,960-point k-mesh for the density and further k-points of its own for the field's response): 2.5 min on 16 vCPUs (AMD EPYC).", "Together these used 53 vCPU-minutes."]}}